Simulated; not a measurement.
{"material": "amorphous SiO₂/largely crystalline HfO₂ with an oxide layer of Li, at 10.9×10¹⁴ cations/cm²", "family": "thinner and thicker dipole layers between amorphous silica and largely crystalline hafnia", "design": {"dopant": "Li", "codopant": null, "share": 50, "cations": 12}, "added_cations_1e14_per_cm2": {"Li": 10.88}, "method": "Learned potentials made this structure. NEP89 quenched the two films, and PET-MAD relaxed them, and then, with every mass set to 25 u, melted the middle of the stack at 5000 K, held it at 3200 K for 4.5 ps, cooled it to 1400 K in 9 ps and then to 100 K, and relaxed it. r²SCAN at 500 eV (PAW, Γ point, dipole correction) then relaxed it for up to 12 steps, towards 0.12 eV/Å. Atoms tagged 0 stayed where the potentials put them, and those tagged 2 moved as one body. The undoped stacks' and crystalline oxides' values were calculated beforehand in the DFT code, with the same PAW files. A threshold shift is the vacuum step of a blank, which is the same stack with a layer of HfO₂, less this stack's. The blank's layer has as many cations as this one. What HSE06 adds to the blank is taken from a blank with eight. No cell was tested for whether bonds still join the silica to the hafnia.", "check_against_measurements": "At this dose the method failed its check. With La, Al and Y, mean shifts from the blank were 0.37 V off, where predicting no shift gives 0.29, though the three came out in the measured order. From the stack with no layer, which wasn't the check's zero, they were 0.20 V off. The measured values were interpolated or scaled from other doses, and the other elements and quantities are unchecked at this one. No measured shift was compared for Li.", "limits": "There is no silicon channel, gate metal or fixed charge, and the layer was put at the interface by hand. The potentials have no explicit long-range electrostatics. PET-MAD's energies favour large dipoles more than r²SCAN's do, so it probably exaggerates differences between layers. The slab's free faces can set its gap. The melt's height is fixed by an assumed volume for each oxide, which the added thickness mostly repeats.", "note": "This is one small glass. Its step scatters from glass to glass by 0.6 to 1.2 V, depending on the layer, so only the mean of many is a prediction. A state's shares are as the DFT code divides it among the atoms, and another division would give other shares.", "zero_of_the_shifts": "The blank only adds HfO₂ to HfO₂, which should shift nothing, yet its vacuum step lies 0.41 ± 0.05 V from that of the stack with no layer, for an unknown cause. So the zero of these shifts is unsure by about that much, and those from the blank were mostly more negative than the measured ones.", "threshold_shift_of_all_cells_V": {"mean": -1.073, "standard_error": 0.085, "cells": 125, "mean_from_the_stack_with_no_layer": -0.671}, "r2SCAN": {"vacuum_step_hafnia_less_silica_eV": -2.784, "slab_gap_eV": 2.473, "highest_filled_state_shares": {"Si": 0.04, "O": 0.93, "Hf": 0.0, "Li": 0.02}, "lowest_empty_state_shares": {"Si": 0.0, "O": 0.39, "Hf": 0.6, "Li": 0.01}, "threshold_shift_V": 2.079, "largest_force_left_eV_per_angstrom": 0.095, "dopants": {"Li": {"effective_coordination_number": 2.92, "oxygen_bond_angstrom": 1.903, "share_of_its_oxygens_on_Si": 0.5, "share_of_its_oxygens_on_Hf": 0.68}}, "Si_O_Si_bridges": 40, "oxygens_on_one_Si": 16, "O_O_bonds": 0}, "structure_from_the_learned_potentials": {"cell_angstrom": [10.5, 10.5, 28.0], "elements": "Si Si O O Si O Si O O O O O Si O O O Si O O O O Si O O Si O O O O O Si O O O O O O Si O O Si O O O Si O O O O O O Si O Si O O O Si O Si Si O Si Si Si Si Si O Si O Si O O O O Hf O Hf O O Hf O O Hf Hf Hf O Hf Hf O Hf O O O O O O O O Hf Hf O O O Hf Hf O Hf O O O O O Hf O O Hf Hf O O O Hf O O O O O Hf O O O Hf Hf O O O O Hf Hf Hf O O O O Li Li Li O O Li Li Li Li Li Li O O O Li Li O Li", "tags": "111011001010100101001111001110011000111011100111001000000111101000000110222122221111121121111222212122212212221121122211112111211122212211212121111111111111111111", "positions_angstrom": [[6.056, 5.875, 12.565], [0.046, 5.386, 15.469], [9.708, 7.586, 9.999], [8.092, 8.083, 7.811], [0.227, 2.898, 9.144], [9.494, 4.679, 14.51], [3.524, 4.917, 7.836], [3.116, 3.634, 6.892], [1.597, 9.089, 9.749], [4.098, 6.416, 5.344], [3.018, 2.59, 10.902], [0.769, 2.7, 5.915], [0.261, 8.744, 10.603], [2.774, 8.664, 6.314], [2.64, 6.227, 7.477], [7.819, 1.201, 9.498], [5.498, 5.743, 5.977], [9.098, 5.078, 11.324], [1.29, 6.825, 5.389], [4.812, 10.078, 5.908], [4.071, 8.032, 10.001], [2.439, 4.061, 10.519], [1.009, 9.357, 15.174], [3.598, 0.05, 10.828], [6.309, 0.128, 6.103], [5.06, 5.32, 7.483], [3.406, 5.973, 14.143], [0.925, 4.166, 9.915], [3.458, 4.706, 9.435], [6.863, 2.955, 7.546], [2.055, 2.389, 6.871], [5.188, 1.828, 9.434], [1.908, 9.422, 17.479], [10.346, 6.828, 7.73], [1.585, 2.335, 8.43], [8.13, 5.674, 8.824], [0.569, 8.132, 12.025], [8.959, 0.876, 10.546], [5.186, 1.635, 12.112], [6.619, 6.899, 5.92], [8.256, 1.104, 13.573], [10.075, 2.07, 10.376], [5.399, 7.289, 13.095], [3.594, 10.123, 8.344], [2.75, 7.057, 6.083], [7.091, 3.627, 10.277], [2.328, 4.866, 11.943], [9.791, 10.037, 10.437], [6.418, 1.572, 5.343], [9.166, 7.465, 5.489], [8.154, 0.807, 11.971], [3.431, 10.082, 6.737], [10.021, 4.987, 5.978], [7.791, 7.989, 6.203], [2.642, 0.963, 6.373], [6.151, 4.342, 5.369], [6.517, 0.387, 7.688], [4.373, 7.284, 14.35], [4.876, 4.76, 12.379], [3.236, 9.328, 9.744], [4.296, 1.524, 10.774], [9.66, 3.036, 7.899], [7.828, 5.008, 10.36], [9.029, 7.041, 8.65], [10.364, 6.546, 6.119], [6.956, 3.012, 5.913], [6.589, 1.735, 8.573], [8.534, 3.008, 5.516], [9.867, 3.431, 6.324], [7.13, 0.355, 14.481], [3.439, 4.667, 13.14], [7.341, 9.453, 5.65], [5.982, 7.427, 22.65], [8.374, 9.176, 20.643], [3.174, 0.426, 22.598], [0.662, 7.972, 16.67], [5.653, 2.177, 20.839], [9.791, 0.423, 21.129], [5.982, 0.427, 22.651], [3.125, 9.178, 20.641], [7.651, 3.989, 15.034], [4.089, 1.939, 17.068], [1.827, 1.302, 15.287], [5.411, 3.472, 17.372], [8.59, 2.164, 18.331], [7.126, 9.176, 22.228], [1.954, 3.887, 18.477], [5.91, 0.708, 16.13], [4.54, 7.427, 21.124], [4.47, 0.54, 14.734], [3.122, 5.436, 18.517], [9.391, 0.402, 19.024], [4.38, 7.339, 18.905], [5.653, 5.676, 20.838], [3.124, 2.178, 20.641], [0.732, 0.423, 22.654], [3.124, 5.68, 20.642], [9.671, 9.4, 16.929], [8.422, 3.928, 22.603], [8.568, 5.725, 18.389], [1.878, 5.674, 22.229], [5.982, 3.928, 22.652], [0.403, 9.175, 20.841], [7.244, 7.302, 18.31], [7.127, 5.676, 22.229], [1.877, 2.174, 22.229], [6.939, 9.67, 17.328], [7.127, 2.176, 22.229], [0.732, 3.925, 22.657], [3.173, 3.926, 22.597], [6.066, 2.769, 15.479], [9.721, 7.474, 18.948], [8.374, 2.178, 20.644], [10.458, 0.621, 15.89], [1.183, 4.313, 15.804], [3.174, 7.427, 22.6], [9.79, 7.424, 21.129], [4.541, 3.928, 21.125], [7.311, 4.571, 17.125], [9.369, 3.927, 18.964], [4.734, 4.17, 19.088], [2.28, 2.887, 16.686], [0.402, 5.674, 20.842], [6.907, 5.315, 13.829], [2.06, 6.771, 17.5], [6.655, 1.881, 17.975], [0.402, 2.175, 20.844], [2.944, 10.062, 15.69], [4.525, 9.724, 16.966], [0.789, 6.748, 14.986], [0.734, 7.424, 22.654], [1.879, 9.173, 22.228], [9.79, 3.924, 21.13], [3.807, 4.611, 16.742], [8.423, 7.427, 22.603], [8.423, 0.425, 22.601], [8.954, 2.005, 16.399], [5.546, 8.063, 17.445], [4.542, 0.428, 21.126], [8.455, 9.07, 18.495], [5.652, 9.177, 20.838], [0.9, 1.632, 17.6], [8.374, 5.679, 20.644], [3.238, 3.34, 13.984], [5.292, 10.493, 13.043], [1.637, 2.37, 19.341], [2.836, 8.532, 18.79], [7.989, 2.719, 13.521], [6.709, 6.123, 11.105], [2.199, 1.934, 13.514], [5.231, 6.752, 9.829], [2.543, 5.704, 15.76], [6.788, 2.467, 11.615], [9.353, 3.944, 12.661], [4.834, 2.322, 13.868], [5.178, 7.141, 15.764], [9.763, 0.812, 14.057], [3.38, 8.539, 14.42], [10.336, 6.398, 11.492], [0.823, 10.499, 18.492], [9.767, 6.04, 16.788], [1.292, 8.149, 13.646]]}, "structure_after_r2SCAN": {"cell_angstrom": [10.5, 10.5, 28.0], "elements": "Si Si O O Si O Si O O O O O Si O O O Si O O O O Si O O Si O O O O O Si O O O O O O Si O O Si O O O Si O O O O O O Si O Si O O O Si O Si Si O Si Si Si Si Si O Si O Si O O O O Hf O Hf O O Hf O O Hf Hf Hf O Hf Hf O Hf O O O O O O O O Hf Hf O O O Hf Hf O Hf O O O O O Hf O O Hf Hf O O O Hf O O O O O Hf O O O Hf Hf O O O O Hf Hf Hf O O O O Li Li Li O O Li Li Li Li Li Li O O O Li Li O Li", "tags": "111011001010100101001111001110011000111011100111001000000111101000000110222122221111121121111222212122212212221121122211112111211122212211212121111111111111111111", "positions_angstrom": [[6.189, 6.128, 12.475], [0.212, 5.865, 15.181], [9.684, 7.639, 9.989], [8.092, 8.083, 7.811], [0.239, 2.931, 9.138], [9.711, 5.098, 14.212], [3.524, 4.917, 7.836], [3.116, 3.634, 6.892], [1.629, 9.087, 9.774], [4.098, 6.416, 5.344], [2.997, 2.639, 10.984], [0.769, 2.7, 5.915], [0.233, 8.816, 10.546], [2.774, 8.664, 6.314], [2.64, 6.227, 7.477], [7.778, 1.264, 9.551], [5.498, 5.743, 5.977], [9.103, 5.148, 11.278], [1.29, 6.825, 5.389], [4.812, 10.078, 5.908], [4.119, 8.086, 10.044], [2.452, 4.119, 10.532], [1.186, 9.788, 14.93], [3.604, 0.116, 10.821], [6.309, 0.128, 6.103], [5.06, 5.32, 7.483], [3.491, 6.428, 13.93], [0.942, 4.185, 9.933], [3.477, 4.689, 9.43], [6.863, 2.955, 7.546], [2.055, 2.389, 6.871], [5.153, 1.867, 9.379], [1.956, 9.982, 17.232], [10.346, 6.828, 7.73], [1.585, 2.335, 8.43], [8.13, 5.674, 8.824], [0.404, 8.338, 12.041], [8.976, 0.927, 10.523], [5.204, 1.775, 12.049], [6.619, 6.899, 5.92], [8.405, 1.371, 13.494], [10.061, 2.148, 10.392], [5.587, 7.597, 12.908], [3.594, 10.123, 8.344], [2.75, 7.057, 6.083], [7.019, 3.725, 10.282], [2.408, 4.966, 11.936], [9.802, 10.115, 10.247], [6.418, 1.572, 5.343], [9.166, 7.465, 5.489], [8.221, 0.827, 11.975], [3.431, 10.082, 6.737], [10.021, 4.987, 5.978], [7.791, 7.989, 6.203], [2.642, 0.963, 6.373], [6.151, 4.342, 5.369], [6.517, 0.387, 7.688], [4.516, 7.705, 14.106], [4.988, 5.017, 12.377], [3.261, 9.359, 9.758], [4.296, 1.589, 10.734], [9.66, 3.036, 7.899], [7.822, 5.061, 10.34], [9.029, 7.041, 8.65], [10.364, 6.546, 6.119], [6.956, 3.012, 5.913], [6.589, 1.735, 8.573], [8.534, 3.008, 5.516], [9.867, 3.431, 6.324], [7.344, 0.718, 14.528], [3.547, 5.005, 13.107], [7.341, 9.453, 5.65], [6.172, 7.993, 22.374], [8.564, 9.742, 20.367], [3.364, 0.992, 22.322], [0.768, 8.446, 16.446], [5.843, 2.742, 20.564], [9.981, 0.989, 20.853], [6.171, 0.993, 22.375], [3.315, 9.743, 20.365], [7.945, 4.272, 14.825], [4.319, 2.48, 16.898], [2.051, 1.711, 15.029], [5.628, 4.035, 17.115], [8.811, 2.744, 18.047], [7.316, 9.742, 21.952], [2.181, 4.43, 18.143], [6.029, 1.201, 16.05], [4.73, 7.992, 20.848], [4.647, 0.982, 14.614], [3.314, 5.964, 18.23], [9.595, 0.958, 18.729], [4.58, 7.876, 18.67], [5.843, 6.242, 20.562], [3.314, 2.743, 20.366], [0.922, 0.989, 22.378], [3.314, 6.246, 20.366], [9.751, 9.897, 16.607], [8.612, 4.493, 22.327], [8.764, 6.247, 18.105], [2.068, 6.239, 21.953], [6.172, 4.493, 22.376], [0.592, 9.741, 20.565], [7.453, 7.812, 18.014], [7.317, 6.242, 21.953], [2.067, 2.74, 21.953], [7.023, 10.207, 17.239], [7.316, 2.741, 21.953], [0.922, 4.49, 22.381], [3.363, 4.492, 22.321], [6.261, 3.201, 15.285], [9.937, 8.02, 18.65], [8.564, 2.743, 20.368], [10.693, 1.081, 15.687], [1.362, 4.83, 15.566], [3.364, 7.993, 22.324], [9.98, 7.99, 20.853], [4.731, 4.493, 20.849], [7.558, 5.017, 16.905], [9.605, 4.485, 18.725], [4.944, 4.736, 18.83], [2.546, 3.399, 16.296], [0.592, 6.24, 20.566], [7.086, 5.634, 13.723], [2.262, 7.328, 17.217], [6.88, 2.421, 17.773], [0.591, 2.74, 20.568], [3.103, 10.464, 15.446], [4.593, 10.17, 16.845], [0.956, 7.236, 14.756], [0.924, 7.99, 22.378], [2.069, 9.739, 21.952], [9.98, 4.49, 20.854], [4.044, 5.167, 16.466], [8.613, 7.992, 22.327], [8.613, 0.991, 22.325], [9.16, 2.612, 16.105], [5.726, 8.553, 17.21], [4.731, 0.994, 20.85], [8.64, 9.611, 18.223], [5.842, 9.743, 20.562], [1.096, 2.198, 17.297], [8.564, 6.244, 20.368], [3.414, 3.74, 14.087], [5.316, 10.683, 13.002], [1.806, 2.953, 19.004], [3.131, 9.197, 18.424], [8.118, 2.974, 13.305], [6.792, 6.293, 10.993], [2.6, 2.272, 13.173], [5.39, 6.937, 9.696], [2.659, 6.28, 15.569], [6.836, 2.544, 11.559], [9.642, 3.954, 12.43], [5.071, 2.723, 13.736], [5.281, 7.638, 15.545], [9.959, 1.236, 13.878], [3.599, 9.02, 14.08], [9.937, 6.71, 11.718], [1.068, 11.116, 18.299], [9.923, 6.528, 16.497], [1.452, 8.558, 13.44]]}, "run_times": ["melt and quench of 2 cells with the learned potential PET-MAD, 64 runs (162 atoms): 2,382 to 5,534 s each on 4 vCPUs (AMD EPYC, Intel Xeon).", "r²SCAN relaxation, 125 runs (162 atoms): 84 to 815 s each on 16 vCPUs (AMD EPYC, Intel Xeon).", "HSE06 single point, 4 runs (162 atoms): 413 to 590 s each on 16 vCPUs (AMD EPYC)."]}